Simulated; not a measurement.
{"formula": "CsK2AuO", "space_group": "P4/mmm", "property": "effective masses", "method": {"name": "r²SCAN+rVV10 without spin–orbit coupling or phonons, as the bare bands' conductivity masses, averaged over each edge's carriers at 300 K", "program": "The DFT code and BoltzTraP2 26.3.1", "known_error": "Our tests don't cover masses that fail their checks, or that are from a gap under 0.1 eV."}, "notes": ["Carrier masses, by BoltzTraP2 on the DFT code's bands in r²SCAN+rVV10 without spin–orbit coupling, whose gap is 0.08 eV. They are averaged over the carriers in all of a band edge's valleys at 300 K, with one relaxation time. The figures in these notes are only a guide, and aren't given as values."], "caution": "Some of these results are doubtful; see the notes after them.", "structure": {"cell": {"a": 5.204, "c": 5.735}, "sites": [["Cs", "1a", 0, 0, 0], ["K", "2e", 0, 0.5, 0.5], ["Au", "1c", 0.5, 0.5, 0], ["O", "1b", 0, 0, 0.5]], "relaxed_in": "r²SCAN+rVV10", "starting_structure": "a calculated one from the Alexandria database"}, "values": {"electron_mass_mₑ": null, "hole_mass_mₑ": null}, "ground_state": {"method": "r²SCAN+rVV10", "program": "dft", "energy_above_hull_meV_per_atom": 74, "magnetic_order": "none"}, "notes_on_the_results": {"notes": ["Electrons, whose edge lies at Z: 0.59 mₑ in the ab plane and 0.31 along c, with a harmonic mean of 0.46. Their density-of-states mass, with all bands and valleys, is 0.45 mₑ. At the edge's own wavevector, the next band lies 3.22 eV higher. Among the states within 0.1 eV of the edge, that vertical distance falls to about 2.61 eV.", "Holes, whose edge lies at Γ: 17.4 mₑ in the ab plane and 0.38 along c, with a harmonic mean of 1.08. Their density-of-states mass, with all bands and valleys, is 3.80 mₑ. At the edge's own wavevector, the next band lies 0.44 eV lower. Among the states within 0.1 eV of the edge, that vertical distance falls to about 0.35 eV.", "With a gap under 0.1 eV the masses are unsure, since a slight error in the levels could close it, or change a light mass greatly.", "The remaining notes are on the crystal's structure and ground state.", "In r²SCAN+rVV10, a gap as narrow as this crystal's is often half the real one, or less.", "Spin–orbit coupling takes the ground state's density of states at the Fermi level from 0.00 to 0.06 per eV per atom."]}, "run_times": {"this_property": ["r²SCAN+rVV10 single point with band energies (5 atoms, 288 k-points, bands at 45 k-points): 14 s on 4 vCPUs (Intel Xeon).", "r²SCAN+rVV10 single point with band energies, 5 runs (5 atoms, 288 k-points): from 5 s (bands at 249 k-points) to 8 s (bands at 320 k-points) on 16 vCPUs (Intel Xeon), summing to 34 s.", "BoltzTraP2, band interpolation and Boltzmann transport (5 atoms, 4 bands, 684 irreducible k-points): 19 s on 4 vCPUs (AMD EPYC).", "Together these used 11 vCPU-minutes."]}}